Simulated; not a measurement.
{"formula": "Mg2HfZr", "space_group": "P2_1/m", "property": "plasma frequency and Fermi velocity", "method": {"name": "r²SCAN", "program": "The DFT code and BoltzTraP2 26.3.1", "known_error": "In our tests on 28 metals, its plasma frequencies missed the measured ones by 13% in the median and were mostly too high, most of all in the magnets Fe and FeSn, at 1.7 and 2.6 times the measured."}, "notes": ["BoltzTraP2 interpolated the bands from 2184 irreducible k-points. The sums over the Fermi surface are at 300 K, without spin–orbit coupling. The plasma frequency is Drude's, unscreened. All electrons are taken to have one mean free path λ, which isn't calculated. Correlations that make electrons heavier are left out."], "values": {"plasma_frequency_eV": 3.5, "rms_fermi_velocity_1e5_m_per_s": 3.9, "resistivity_times_mean_free_path_1e-16_ohm_m2": 17.5, "lowest_plasma_frequency_eV": 2.6, "highest_plasma_frequency_eV": 3.92, "resistivity_times_mean_free_path_along_best_axis_1e-16_ohm_m2": 14.7, "resistivity_times_mean_free_path_along_worst_axis_1e-16_ohm_m2": 27.9}, "structure": {"cell": {"a": 5.597, "b": 3.202, "c": 10.52, "beta": 100.6}, "sites": [["Mg", "2e", 0.1282, 0.25, 0.1254], ["Mg", "2e", 0.3732, 0.25, 0.8731], ["Hf", "2e", 0.5411, 0.25, 0.3836], ["Zr", "2e", 0.9536, 0.25, 0.6179]], "relaxed_in": "r²SCAN", "starting_structure": "a calculated one from the Alexandria database"}, "ground_state": {"method": "r²SCAN", "program": "dft", "energy_above_hull_meV_per_atom": 57, "magnetic_order": "none"}, "notes_on_the_results": {"notes": ["The plasma frequency is 3.92 eV along a, 3.82 along b and 2.60 normal to the ab plane, with a root mean square of 3.50. On their own k-mesh, these sums have 0.71 states per eV and atom at the Fermi level.", "The resistivity times λ is 27.9 × 10⁻¹⁶ Ω m² at 2° from the normal to the ab plane and 14.7 across that direction, with a harmonic mean of 17.5.", "The remaining notes are on the crystal's structure and ground state.", "Another structure of this formula, one from OQMD in space group P4mm, lies 53 meV per atom below the crystal."]}, "run_times": {"this_property": ["r²SCAN single point with band energies, 7 runs (8 atoms, 216 k-points): from 6 s (bands at 124 k-points) to 32 s (bands at 320 k-points) on 16 vCPUs, summing to 2.1 min.", "BoltzTraP2, band interpolation and Boltzmann transport, 4 runs (8 atoms): from 3 s (6 bands, 124 irreducible k-points) to 23 s (7 bands, 2,184 irreducible k-points) on 4 vCPUs (Intel Xeon), summing to 38 s.", "Together these used 36 vCPU-minutes."]}}